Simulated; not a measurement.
{"formula": "BaYAu2", "space_group": "P4/mmm", "property": "electric field gradients and quadrupole couplings", "method": {"name": "r²SCAN", "program": "dft", "known_error": "These runs use's own PAW data, which differ from the ground state's."}, "notes": ["The gradients are for atoms at rest. Vzz is the tensor's principal value of largest size. A coupling is the size of eQVzz/h, for the isotope's tabulated quadrupole moment Q (Stone, IAEA, INDC(NDS)-0833, 2021).", "Spin–orbit coupling is left out, which can move the gradients at and beside Au. In our tests it moved some heavy elements' by next to nothing, and Bi's in Bi₂Se₃ by over half."], "caution": "Some of these results are doubtful; see the notes after them.", "values": {"sites": {"Ba": {"Vzz_1e21_V_per_m2": -11.8, "asymmetry": 0.0, "isotope": "137Ba", "quadrupole_coupling_size_MHz": 67.4, "highest_NQR_line_MHz": 33.7}, "Y": {"Vzz_1e21_V_per_m2": 4.99, "asymmetry": 0.0}, "Au": {"Vzz_1e21_V_per_m2": -7.06, "asymmetry": 0.0, "Vzz_axis": "along c (towards a neighbouring Au)", "isotope": "197Au", "quadrupole_coupling_size_MHz": 93.4, "highest_NQR_line_MHz": 46.7}}}, "structure": {"cell": {"a": 3.735, "c": 7.737}, "sites": [["Ba", "1a", 0, 0, 0], ["Y", "1b", 0, 0, 0.5], ["Au", "2h", 0.5, 0.5, 0.3035]], "relaxed_in": "r²SCAN", "starting_structure": "a calculated one from the Alexandria database"}, "ground_state": {"method": "r²SCAN", "program": "dft", "energy_above_hull_meV_per_atom": 62, "magnetic_order": "none"}, "notes_on_the_results": {"notes": ["By Löwdin's projections in the DFT code, Au's d orbitals hold 9.64 electrons, and dxy + dx²−y² − (dxz + dyz)/2 − dz² is 0.00, with z along the axis of Vzz. These counts move charge from anions to cations, so they compare only between sites with like neighbours, and to about 0.03 electron. A positive imbalance makes Vzz more positive, but uneven p orbitals, which aren't counted, often outweigh it.", "The gradient at Au is less sure than the known error says. Those of linear gold(I) were 11 to 38% too small, and those of square-planar gold(III) up to 1.9 mm/s off, most of all where the measured one is near zero.", "At Ba and Y, a coarser mesh of k-points may change the gradient by up to a quarter, or by 0.04 × 10²¹ V/m² where it is small."]}, "run_times": {"this_property": ["r²SCAN single point with electric field gradients (4 atoms, 8,820 k-points): 2.3 min on 4 vCPUs (Intel Xeon).", "r²SCAN single point with electric field gradients on a coarser k-mesh as a check (4 atoms, 3,584 k-points): 22 s on 4 vCPUs (Intel Xeon).", "r²SCAN single point (4 atoms, 1,960 k-points): 21 s on 4 vCPUs (AMD EPYC).", "Together these used 12 vCPU-minutes."]}}